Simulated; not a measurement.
{"formula": "Cs3Li2NpBr9", "space_group": "P-3m1", "property": "refractive index and optical absorption", "method": {"name": "r²SCAN+rVV10 by independent particles, moved to HSE06's gap, without excitons, local fields, phonons or spin–orbit coupling", "program": "dft", "known_error": "We have no test on magnets, and in our tests on 54 other crystals with direct gaps over 1.2 eV, it missed the refractive index measured below the gap by 3% on average."}, "notes": ["In a magnet one shift for all transitions is crude, and those within an ion's own shell, which colour many such crystals, are missing. With Np, spin–orbit coupling could lower the edge by anything from almost nothing to about 1.2 eV, and no value from this spectrum is corrected for that. If p, d or f levels of Np form a band edge, spin–orbit coupling mixes them, which can brighten a weak or forbidden transition, though not one that parity forbids, and can shrink the spread between polarisations. r²SCAN+rVV10 misplaces the f levels of Np, so the transitions from or to them are unreliable.", "Spin–orbit coupling, which is left out, splits a partly filled f shell, and may change the gap and this spectrum markedly.", "The onsets share the error of HSE06's gap. We have no test on such magnets, and in our tests on four magnetic dioxides of actinides HSE06 missed the measured gap by 0.3 eV on average.", "The remaining notes are on the crystal's structure and ground state.", "A partly filled 5f shell has several states in r²SCAN, and a calculation can end in one that is up to 0.1 eV per atom above the lowest, with another gap and another ranking of the magnetic orders.", "The ground state's moments on neptunium are the spins alone, without the orbital moments that spin–orbit coupling brings. The real moments on neptunium, and their order, may be quite different, or they may vanish.", "r²SCAN puts the filled 5f levels of neptunium too high and the empty ones too low, so the real gap may be much wider than r²SCAN's, as it was by 1.5 to 2 eV in our tests of three dioxides.", "r²SCAN+rVV10 can choose the wrong magnetic order, or give one to a crystal that really has none."], "caution": "Some of these results are doubtful; see the notes after them.", "values": {"refractive_index_at_long_wavelengths": 1.83, "electronic_permittivity": 3.34, "refractive_index_at_589_nm": 1.89, "refractive_index_at_589_nm_by_polarisation": {"across c": 1.88, "along c": 1.9}, "birefringence_at_long_wavelengths": 0.01, "birefringence_at_589_nm": 0.019, "abbe_number": null, "onset_of_direct_absorption_at_1_per_μm_eV": 2.8, "onset_above_band_gap_eV": 0.4, "onset_of_direct_absorption_at_10_per_μm_eV": 4.78, "direct_absorption_at_589_nm_per_μm": 0, "efficiency_of_an_ideal_solar_cell_0.5_μm_thick_by_direct_absorption_percent": 8.0}, "structure": {"cell": {"a": 7.749, "c": 9.589}, "sites": [["Cs", "1a", 0, 0, 0], ["Cs", "2d", "1/3", "2/3", 0.3077], ["Li", "2d", "1/3", "2/3", 0.8903], ["Np", "1b", 0, 0, 0.5], ["Br", "3e", 0.5, 0, 0], ["Br", "6i", 0.1684, 0.8316, 0.6641]], "relaxed_in": "r²SCAN+rVV10", "starting_structure": "a calculated one from the Alexandria database"}, "ground_state": {"method": "r²SCAN+rVV10", "program": "dft", "energy_above_hull_meV_per_atom": 17, "magnetic_order": "antiferromagnetic", "kind_of_order_is_decided_in_this_method": false}, "notes_on_the_results": {"notes": ["Every transition is moved up by 0.97 eV, which makes the least direct gap 2.44 eV, as in HSE06. The band gap in HSE06 is 2.39 eV, and without phonons nothing is absorbed between the two.", "The transition across r²SCAN+rVV10's least direct gap is forbidden or nearly so: its Kane energy 2|p|²/m is under 0.01 eV. The first transition at that point whose mean Kane energy is 1 eV or more lies 2.98 eV higher.", "Direct absorption that is under 1 per μm, but can still matter in a thick piece, begins at the least direct gap of 2.44 eV.", "Some polarisation reaches 1 per μm at 2.53 eV, but from 2.55 to 2.76 eV none does, and only at 2.98 eV do they all. By axis, it is first reached at 2.79 eV across c and 2.80 eV along c. In between, the strongest absorption falls back to 0.77 per μm, at 2.66 eV.", "Up to 9 eV, the mean ε₂, smoothed by 0.1 eV, has peaks of 0.61 at 3.2 eV, 0.75 at 4.8 eV and 2.6 at 5.5 eV.", "The mean index rises by 0.0627 from 656 to 486 nm, for an Abbe number of 14.2, which doesn't count, since the crystal absorbs at or near those wavelengths.", "Sunlight (AM1.5G) offers 7.6 mA/cm² above the band gap of 2.39 eV, of which a film 500 nm thick on a mirror, with no reflection at its front, absorbs 4.2. With only the radiative loss of a perfect absorber with that gap, a film's efficiency would be 8.0%.", "The order of its spins splits polarisations that the given structure makes alike, so the spread of the onsets is unsure, and the birefringence may owe something to that order.", "A weaker band lies below the main absorption, and the onset at 1 per μm may be either's.", "The remaining notes are on the crystal's structure and ground state.", "The magnetic order is undecided, since the lowest states are too close to rank with confidence."]}, "run_times": {"this_property": ["HSE06 single point with band energies, 2 runs (30 atoms, 9 k-points, bands at 6 k-points, spin-polarised): 7.6 to 17 min each on 32 vCPUs.", "PBEsol+U single point, 2 runs (30 atoms, 4 k-points, spin-polarised): 29 to 59 s each on 4 vCPUs (Intel Xeon).", "PBEsol+U single point (30 atoms, 4 k-points, spin-polarised): 79 s on 16 vCPUs (Intel Xeon).", "PBEsol+U search for the lowest filling of the orbitals (30 atoms, 4 k-points, spin-polarised, light settings): 6.9 min on 4 vCPUs (Intel Xeon).", "r²SCAN+rVV10 single point with independent-particle optics, 2 runs (30 atoms, 45 k-points, spin-polarised): 2.3 min (1 k-point for the optics, 73 empty bands) and 72 min (195 empty bands, k·p interpolation between the k-points) on 16 vCPUs.", "Together these used 34 vCPU-hours."]}}